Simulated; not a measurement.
{"formula": "ZrMnPd6", "space_group": "P4/mmm", "property": "orbital make-up of the electronic states", "method": {"name": "r²SCAN, with Löwdin's projections of the states", "program": "our DFT code", "known_error": "In our tests on 61 crystals, our DFT code and VASP agreed within 0.05 eV on a centre and 1 point on a share nine times in ten, but another choice of orbitals often changes a share by 10 to 60% of itself, and typically moves a centre by 0.1 eV, or by 0.3 for an early metal's d and 0.7 for a metal's p."}, "notes": ["Our DFT code projects the states on free atoms' orbitals, made orthogonal by Löwdin's method, and our own script averages over energy, so counts and shares are approximate.", "A shell's centre is the mean energy of the middle 80% of its filled states, over all its element's atoms, and its marks are the means around their 10% and 90% points. Its count includes its share of the bonds, so a formally empty shell has one too.", "Energies are from the Fermi level, and states are counted down to −12 eV, or −17 for Zr 4d. A shell may have gaps between its marks, so its centre is a mean and needn't be a level. Weight in a distant band can pull a mark far out, and the centre too.", "Densities of states are of both spins, and are converged to about 5%, except beside narrow peaks and in dips. Those at the Fermi level are averaged over about 0.1 eV, so beside a steep edge they take in its tail.", "The rest of the states lies in shells that aren't named, such as most elements' outer s, or in no orbital, as between the atoms. Most metals' empty p shells aren't projected on, so their neighbours' counts and shares take in part of that weight.", "The remaining notes are on the crystal's structure and ground state.", "r²SCAN can give a metal moments that are too large, or that the real one lacks, and can choose the wrong order."], "caution": "The crystal's structure or ground state is in some doubt; see the notes after the results.", "values": {"filled_shells": {"Zr 4d": {"electrons_per_atom": 2.8, "centre_eV": -3.01, "lower_mark_eV": -4.9, "upper_mark_eV": -0.5}, "Mn 3d": {"electrons_per_atom": 5.4, "centre_eV": -2.96, "lower_mark_eV": -4.6, "upper_mark_eV": -1.2}, "Pd 4d": {"electrons_per_atom": 9.3, "centre_eV": -2.78, "lower_mark_eV": -4.6, "upper_mark_eV": -0.9}}, "states_at_the_fermi_level_per_eV_per_atom": 0.61, "mean_states_per_eV_per_atom_in_ranges_from_the_fermi_level": {"−1.5 to 0 eV": 1.18, "−0.3 to 0 eV": 0.91, "0 to 0.3 eV": 0.33, "0 to 1.5 eV": 0.17}, "shares_at_the_fermi_level_percent": {"Pd 4d": 64, "Zr 4d": 11, "Mn 3d": 4, "the rest": 21}, "states_at_the_fermi_level_per_eV_per_atom_of_its_element": {"Zr 4d": 0.55, "Mn 3d": 0.2, "Pd 4d": 0.52}}, "structure": {"cell": {"a": 3.959, "c": 7.894}, "sites": [["Zr", "1a", 0, 0, 0], ["Mn", "1b", 0, 0, 0.5], ["Pd", "1c", 0.5, 0.5, 0], ["Pd", "1d", 0.5, 0.5, 0.5], ["Pd", "4i", 0, 0.5, 0.2525]], "relaxed_in": "r²SCAN", "starting_structure": "a calculated one from the Alexandria database"}, "ground_state": {"method": "r²SCAN", "program": "our DFT code", "energy_above_hull_meV_per_atom": 1, "magnetic_order": "antiferromagnetic", "kind_of_order_is_decided_in_this_method": false}, "notes_on_the_results": {"notes": ["Within 1.5 eV of the Fermi level the density of states, per eV and atom and averaged over about 0.1 eV, is highest (1.76) at −1.35 eV. Within 1.5 eV of the Fermi level it is lowest (0.093) at +1.20 eV.", "The remaining notes are on the crystal's structure and ground state.", "The magnetic order is undecided, since the lowest states are too close to rank with confidence."]}, "run_times": {"this_property": ["Our DFT code, r²SCAN single point with density of states (16 atoms, 243 k-points, 1,445-point k-mesh for the density of states, spin-polarised): 59 s on 16 vCPUs (AMD EPYC)."]}}